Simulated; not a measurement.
{"formula": "Pd12Ag3Ge", "space_group": "P4/mmm", "property": "magnetic ground state among collinear orders", "method": {"name": "r²SCAN", "program": "dft", "known_error": "On metals with no moment on V to Ni or in an f shell in our tests, it told rightly whether a magnet has a net moment or is an antiferromagnet in 4 of 7, gave moments to 7 of 18 that have no magnetic order, and made weak magnets' moments several times too large. Its competing phases and elements may have used any of our builds. Put on one zero, their energies agreed within 0.13 meV per atom in nine of ten, but about one magnetic run in fifty ended in another state."}, "notes": ["The moments are spins alone, and a site's is that within a sphere whose radius is about 0.4 of its atom's shortest bond.", "A label such as Pd1 counts that element's sites, in the structure's order."], "caution": "Some of these results are doubtful; see the notes after them.", "structure": {"cell": {"a": 3.995, "c": 15.323}, "sites": [["Pd", "1a", 0, 0, 0], ["Pd", "1b", 0, 0, 0.5], ["Pd", "2g", 0, 0, 0.2538], ["Pd", "4i", 0, 0.5, 0.1269], ["Pd", "4i", 0, 0.5, 0.3828], ["Ag", "1c", 0.5, 0.5, 0], ["Ag", "2h", 0.5, 0.5, 0.254], ["Ge", "1d", 0.5, 0.5, 0.5]], "relaxed_in": "r²SCAN", "starting_structure": "a calculated one from the Alexandria database"}, "values": {"magnetic_order": "ferromagnetic", "kind_of_order_is_decided_in_this_method": false, "net_moment_μB_per_formula_unit": 0.7, "magnetisation_T": 0.033, "site_moments_μB": {"Pd1": 0.13, "Pd3": 0.05, "Pd4": 0.1}, "spin_polarisation_at_fermi_level_percent": -7, "list_of_orders": [{"order": "parallel spins", "energy_meV_per_magnetic_atom": 0}, {"order": "spins opposed in all of the Pd4–Pd4 pairs at 11.52 Å", "energy_meV_per_magnetic_atom": 1.2}]}, "ground_state": {"method": "r²SCAN", "program": "dft", "energy_above_hull_meV_per_atom": 42}, "notes_on_the_results": {"notes": ["By their coarse meshes of k-points, the list's energies can be several meV off.", "The polarisation is averaged over about 0.1 eV, and is negative since it favours the minority spin.", "The magnetic order is undecided, since the lowest states are too close to rank with confidence. One of them has opposed spins and no net moment, and the values are for another. DFT often gives a metal weak moments that the real one lacks, so this one's may not be real.", "This is the lowest state found from 14 collinear starts. The list's distances and energies, per magnetic atom, are from rougher runs with fewer k-points, on the structure relaxed from parallel spins. With the two compared states relaxed and with the full k-points, the best other state lies 0.2 meV per magnetic atom higher. The atoms that count as magnetic here are 5/12 of the Pd."]}}